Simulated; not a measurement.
{"material": "amorphous Ta₀.₆Hf₀.₄O₂.₃ on monolayer WS₂", "family": "amorphous insulators on monolayer channels", "design": {"channel": "WS2", "host": "Ta", "guest": "Hf", "share": 0.4, "nitrogen": 0}, "what": "one periodic stack of amorphous Ta₀.₆Hf₀.₄O₂.₃ and monolayer WS₂, with two interfaces", "formula": "Hf13Ta20W12H8O80S24", "method": "A stack is periodic, with one perfect trigonal prismatic sheet of 12 formula units between the two faces of a film of the insulator. The film was melted and quenched alone by the learned potential PET-MAD, with every mass set to 25 u, and four hydrogens on each face, which extra anions balance (two H₂O in an oxide). Restraints kept it within 21 Å, the anions apart, and each hydrogen on an anion near its face. That potential, with D3's dispersion, laid the sheet on the film and set the stack's height. Then r²SCAN+rVV10 relaxed its atoms for up to about eight steps at Γ, and r²SCAN at one other k-point lined up the sheet and the film's middle by the potentials at their atoms. The insulator's edges are medians over 6 cells of the glass alone, which PET-MAD quenched and r²SCAN relaxed. They are from PBE0 with 1/ε∞ of exact exchange, in one snapshot of PET-MAD's zero-point and 300 K vibrations. The sheet is cut from the 2H crystal, as r²SCAN+rVV10 relaxes that. Its edges are the free sheet's in HSE06, each moved as spin–orbit coupling moves r²SCAN's. The code is our DFT code, but for the crystal, the spin–orbit shifts and the glass's ε∞, which are VASP's.", "check_against_measurements": {"summary": "This method failed its check, against 20 barriers for holes by photoemission on MoS₂ and WS₂ of one or more layers. A change of insulator was 1.31 eV off (root mean square), where 0.5 was allowed and predicting no change gives 1.28. The values were 1.0 eV off, and the worst, one each of TiO₂ and ZnO, 2.5 eV. Three changes of channel on silica were 0.95 eV off, against 0.57. Six conduction edges by internal photoemission were from 0.4 eV too low to 1.4 eV too high. These figures are from before hydrogen was tethered to the anions in the melt. The channel's gap, which the barrier for electrons subtracts, is unchecked, as are the density, the permittivity and the bonds.", "properties": {}}, "caveats": ["The barriers rest on the dipoles of the film's faces, which the potential and the assumed amount of hydrogen set, and the standard errors leave that out. The potential feels no long-range field, and nothing keeps a film unpolarised. So a stack's barriers are for the film's middle, between faces whose own can differ by 2 eV. An insulator that is grown on a sheet may meet it quite differently, and its screening of the sheet's gap isn't included.", "A stack has a gap if r²SCAN gives it over 0.3 eV at its one k-point. The others are averaged in, and the mean is unsound if they are the majority.", "By our own rule, a cell is partly crystallised if its cations' strongest Bragg peak is over half a perfect crystal's. Glassy ones have 0.15 to 0.4 of it, and some lie between.", "The hybrid's gaps of these glasses can miss those of real films by about 2 eV either way. Silica's is 9.9 eV against a measured 8.9 (Afanas'ev and Stesmans, 2000).", "The quick quench leaves defects in some films, such as molecules of water, or silicon with under four anions."], "this_stack": {"electron_barrier_ev": 0.474, "hole_barrier_ev": 3.07, "r2scan_gap_at_one_k_point_ev": 1.984}, "mean_of_all_stacks": {"electron_barrier_ev": 1.111, "hole_barrier_ev": 2.431, "percent_with_a_gap": 100.0}, "partly_crystallised": false, "strongest_bragg_peak_of_the_cations": 0.283, "closest_pair_across_without_hydrogen": {"atoms": "S–O", "angstrom": 2.87}, "hydrogens_on_no_anion": 0, "oxygens_with_two_or_more_hydrogens": 2, "quench_ps": 14.1, "structure_from_learned_potential": {"lattice_angstrom": [[10.97, 0.0, 0.0], [-5.485, 9.5, 0.0], [0.0, 0.0, 24.247]], "sites_fractional": [["W", 0.1777, 0.6528, 0.0617], ["S", 0.844, 0.3189, 0.9969], ["S", 0.8453, 0.3208, 0.1252], ["W", 0.3445, 0.9864, 0.0622], ["S", 0.0112, 0.6529, 0.9973], ["S", 0.0107, 0.6518, 0.1261], ["W", 0.1764, 0.152, 0.0628], ["S", 0.8442, 0.8193, 0.9972], ["S", 0.843, 0.8193, 0.1261], ["W", 0.3437, 0.4866, 0.0619], ["S", 0.0121, 0.1524, 0.9977], ["S", 0.009, 0.153, 0.1263], ["W", 0.5105, 0.8186, 0.0614], ["S", 0.1773, 0.4861, 0.9971], ["S", 0.1764, 0.4859, 0.1261], ["W", 0.5111, 0.3188, 0.0622], ["S", 0.1764, 0.9854, 0.9986], ["S", 0.1772, 0.9856, 0.1269], ["W", 0.6772, 0.6522, 0.0614], ["S", 0.343, 0.3185, 0.9987], ["S", 0.3442, 0.3199, 0.1265], ["W", 0.8441, 0.9857, 0.0614], ["S", 0.5107, 0.6522, 0.997], ["S", 0.5111, 0.6531, 0.126], ["W", 0.6782, 0.1526, 0.0617], ["S", 0.3442, 0.8202, 0.9974], ["S", 0.3447, 0.8198, 0.1261], ["W", 0.8444, 0.4861, 0.0612], ["S", 0.512, 0.1525, 0.9982], ["S", 0.512, 0.153, 0.1264], ["W", 0.0099, 0.8185, 0.0621], ["S", 0.6766, 0.4848, 0.9973], ["S", 0.678, 0.4861, 0.1259], ["W", 0.0109, 0.3193, 0.0612], ["S", 0.6773, 0.9858, 0.9973], ["S", 0.677, 0.9846, 0.1254], ["Hf", 0.82, 0.4799, 0.6372], ["O", 0.6686, 0.5959, 0.7707], ["Ta", 0.2618, 0.3445, 0.6019], ["Hf", 0.7339, 0.9965, 0.725], ["O", 0.8521, 0.1405, 0.9006], ["O", 0.9623, 0.7704, 0.4437], ["Hf", 0.2214, 0.6111, 0.3313], ["O", 0.3389, 0.2232, 0.4431], ["O", 0.752, 0.6228, 0.6632], ["O", 0.5001, 0.4952, 0.4377], ["O", 0.5022, 0.3841, 0.8687], ["O", 0.7846, 0.9854, 0.3861], ["Ta", 0.5261, 0.5394, 0.8325], ["Ta", 0.8063, 0.8337, 0.4176], ["O", 0.1677, 0.873, 0.295], ["Ta", 0.6477, 0.4757, 0.4028], ["O", 0.7822, 0.471, 0.3496], ["O", 0.8253, 0.002, 0.6462], ["Ta", 0.949, 0.6156, 0.4857], ["O", 0.0241, 0.6718, 0.6428], ["O", 0.3616, 0.531, 0.3326], ["O", 0.4164, 0.7744, 0.7955], ["O", 0.7576, 0.841, 0.4929], ["Ta", 0.3277, 0.3993, 0.3993], ["O", 0.2228, 0.5035, 0.4105], ["O", 0.2091, 0.3302, 0.4739], ["O", 0.286, 0.7655, 0.6059], ["O", 0.2878, 0.5328, 0.598], ["O", 0.3485, 0.0201, 0.8161], ["O", 0.3632, 0.5482, 0.8439], ["O", 0.8568, 0.4729, 0.7229], ["Ta", 0.7481, 0.0996, 0.2805], ["Ta", 0.5703, 0.5077, 0.6996], ["O", 0.2578, 0.6422, 0.707], ["O", 0.4783, 0.3887, 0.3457], ["Ta", 0.8145, 0.8106, 0.8002], ["O", 0.067, 0.6377, 0.3725], ["Ta", 0.5543, 0.8892, 0.3828], ["Hf", 0.1397, 0.9689, 0.7731], ["O", 0.9261, 0.1131, 0.2844], ["O", 0.7562, 0.8238, 0.7229], ["O", 0.5227, 0.8883, 0.6907], ["O", 0.3497, 0.148, 0.8977], ["Hf", 0.4197, 0.9299, 0.7596], ["O", 0.1074, 0.6059, 0.7997], ["O", 0.2221, 0.8605, 0.7308], ["O", 0.3642, 0.7874, 0.3691], ["O", 0.2719, 0.6841, 0.2557], ["O", 0.0125, 0.0427, 0.4502], ["O", 0.0395, 0.3595, 0.547], ["O", 0.9161, 0.4382, 0.4449], ["O", 0.5923, 0.2929, 0.7818], ["O", 0.1988, 0.2392, 0.3584], ["O", 0.1348, 0.1745, 0.5607], ["O", 0.7572, 0.2206, 0.337], ["O", 0.9608, 0.7744, 0.7414], ["O", 0.1112, 0.9595, 0.6395], ["Hf", 0.9124, 0.8597, 0.6665], ["O", 0.2587, 0.0273, 0.5191], ["O", 0.5592, 0.8011, 0.5885], ["O", 0.3573, 0.3653, 0.6698], ["O", 0.7343, 0.6678, 0.3763], ["O", 0.5015, 0.6256, 0.6792], ["O", 0.3236, 0.1478, 0.7349], ["O", 0.7141, 0.1544, 0.2175], ["O", 0.9846, 0.4314, 0.6392], ["O", 0.8394, 0.2052, 0.7058], ["O", 0.6237, 0.0783, 0.7665], ["O", 0.6837, 0.7095, 0.8597], ["O", 0.4301, 0.4081, 0.7674], ["Ta", 0.2558, 0.5802, 0.7848], ["O", 0.1279, 0.588, 0.4945], ["O", 0.28, 0.9741, 0.4104], ["Ta", 0.4165, 0.7246, 0.6443], ["Ta", 0.7608, 0.2901, 0.762], ["O", 0.8175, 0.0943, 0.5519], ["O", 0.4144, 0.3184, 0.5741], ["Hf", 0.1074, 0.8403, 0.3709], ["Hf", 0.2005, 0.2475, 0.7285], ["Ta", 0.7504, 0.9039, 0.5634], ["O", 0.9719, 0.2697, 0.4073], ["O", 0.5786, 0.2681, 0.4102], ["Ta", 0.0745, 0.3995, 0.4682], ["Hf", 0.1052, 0.5746, 0.581], ["O", 0.7895, 0.9664, 0.8033], ["O", 0.4079, 0.0567, 0.621], ["O", 0.9719, 0.9185, 0.3599], ["O", 0.0343, 0.4325, 0.3105], ["O", 0.2092, 0.1767, 0.8127], ["O", 0.168, 0.3924, 0.7631], ["O", 0.1013, 0.2608, 0.6522], ["Ta", 0.9008, 0.3995, 0.3634], ["Ta", 0.5274, 0.2278, 0.5929], ["O", 0.5391, 0.1847, 0.5195], ["Hf", 0.9941, 0.1156, 0.3608], ["Ta", 0.176, 0.1332, 0.4903], ["Hf", 0.9035, 0.2231, 0.6195], ["Hf", 0.0569, 0.659, 0.7236], ["Hf", 0.2103, 0.9073, 0.5897], ["O", 0.5963, 0.3692, 0.6582], ["O", 0.8836, 0.5144, 0.5561], ["Ta", 0.4454, 0.1146, 0.4489], ["O", 0.7494, 0.5288, 0.4696], ["O", 0.8575, 0.3234, 0.8219], ["O", 0.5425, 0.0111, 0.4351], ["O", 0.9906, 0.8874, 0.8342], ["Ta", 0.4046, 0.2198, 0.8119], ["O", 0.5879, 0.7603, 0.4153], ["O", 0.7195, 0.2639, 0.6111], ["O", 0.034, 0.042, 0.7278], ["O", 0.0806, 0.7508, 0.54], ["O", 0.8563, 0.8249, 0.5872], ["O", 0.5942, 0.9246, 0.3035], ["H", 0.1833, 0.8309, 0.2631], ["H", 0.3602, 0.7651, 0.2459], ["H", 0.4173, 0.5248, 0.3034], ["H", 0.452, 0.2992, 0.3292], ["H", 0.8635, 0.2183, 0.8777], ["H", 0.2685, 0.0566, 0.9051], ["H", 0.8345, 0.0684, 0.8738], ["H", 0.3436, 0.216, 0.9218]]}, "structure_after_r2scan": {"lattice_angstrom": [[10.97, 0.0, 0.0], [-5.485, 9.5, 0.0], [0.0, 0.0, 24.247]], "sites_fractional": [["W", 0.1975, 0.6313, 0.0608], ["S", 0.8648, 0.2995, 0.9963], ["S", 0.8657, 0.2987, 0.1253], ["W", 0.3649, 0.965, 0.0607], ["S", 0.0308, 0.631, 0.996], ["S", 0.0314, 0.6317, 0.1258], ["W", 0.1965, 0.1306, 0.0611], ["S", 0.864, 0.7973, 0.9956], ["S", 0.8641, 0.7979, 0.1252], ["W", 0.364, 0.4659, 0.0609], ["S", 0.0314, 0.1313, 0.9957], ["S", 0.0299, 0.1311, 0.1254], ["W", 0.5315, 0.7981, 0.0605], ["S", 0.1976, 0.4653, 0.9957], ["S", 0.1971, 0.4646, 0.1256], ["W", 0.5317, 0.2979, 0.061], ["S", 0.1972, 0.964, 0.9963], ["S", 0.1975, 0.9641, 0.1255], ["W", 0.6974, 0.6311, 0.0606], ["S", 0.3639, 0.2986, 0.9975], ["S", 0.3641, 0.2982, 0.1256], ["W", 0.8644, 0.9644, 0.0602], ["S", 0.5309, 0.6312, 0.9957], ["S", 0.5311, 0.6317, 0.1255], ["W", 0.6988, 0.1316, 0.0609], ["S", 0.3644, 0.798, 0.9959], ["S", 0.3649, 0.7983, 0.1254], ["W", 0.8648, 0.4651, 0.061], ["S", 0.5332, 0.1316, 0.9964], ["S", 0.5311, 0.1311, 0.1253], ["W", 0.0305, 0.7973, 0.0607], ["S", 0.698, 0.4644, 0.9961], ["S", 0.6977, 0.4648, 0.1257], ["W", 0.0313, 0.2983, 0.0604], ["S", 0.6975, 0.9646, 0.9957], ["S", 0.6983, 0.964, 0.125], ["Hf", 0.8148, 0.4934, 0.6324], ["O", 0.6616, 0.6076, 0.7688], ["Ta", 0.2442, 0.3487, 0.5981], ["Hf", 0.7282, 0.0073, 0.7248], ["O", 0.8576, 0.151, 0.8973], ["O", 0.9524, 0.7962, 0.448], ["Hf", 0.1995, 0.6208, 0.3383], ["O", 0.347, 0.2403, 0.4461], ["O", 0.7487, 0.6347, 0.6625], ["O", 0.4955, 0.5084, 0.4419], ["O", 0.4946, 0.3925, 0.8657], ["O", 0.7797, 0.9914, 0.3829], ["Ta", 0.5191, 0.5494, 0.8306], ["Ta", 0.8009, 0.8449, 0.4183], ["O", 0.1332, 0.7743, 0.3119], ["Ta", 0.6441, 0.4916, 0.4066], ["O", 0.7807, 0.479, 0.3559], ["O", 0.8172, 0.0131, 0.645], ["Ta", 0.9596, 0.6315, 0.4798], ["O", 0.0229, 0.6863, 0.64], ["O", 0.3493, 0.5442, 0.3389], ["O", 0.4099, 0.786, 0.7928], ["O", 0.7565, 0.8672, 0.4921], ["Ta", 0.3238, 0.4109, 0.402], ["O", 0.202, 0.4985, 0.4134], ["O", 0.21, 0.339, 0.4773], ["O", 0.281, 0.7765, 0.605], ["O", 0.287, 0.5456, 0.5981], ["O", 0.3385, 0.0258, 0.8107], ["O", 0.3562, 0.5588, 0.8413], ["O", 0.8484, 0.4826, 0.7193], ["Ta", 0.7341, 0.0845, 0.2803], ["Ta", 0.5617, 0.5166, 0.6978], ["O", 0.2565, 0.6536, 0.7045], ["O", 0.4761, 0.4045, 0.3495], ["Ta", 0.8083, 0.8202, 0.7991], ["O", 0.0651, 0.6671, 0.4087], ["Ta", 0.5462, 0.8925, 0.383], ["Hf", 0.1346, 0.9781, 0.7704], ["O", 0.9238, 0.1275, 0.2855], ["O", 0.752, 0.8363, 0.7219], ["O", 0.5192, 0.8981, 0.6885], ["O", 0.379, 0.1538, 0.8937], ["Hf", 0.4118, 0.9377, 0.7547], ["O", 0.1007, 0.616, 0.7968], ["O", 0.2144, 0.8691, 0.7263], ["O", 0.3543, 0.7891, 0.3758], ["O", 0.2532, 0.6446, 0.2607], ["O", 0.0178, 0.0571, 0.4474], ["O", 0.0514, 0.3615, 0.5532], ["O", 0.8982, 0.4236, 0.452], ["O", 0.5819, 0.3064, 0.7738], ["O", 0.1983, 0.2498, 0.3608], ["O", 0.1215, 0.1667, 0.5601], ["O", 0.7189, 0.1942, 0.3376], ["O", 0.9553, 0.7831, 0.7396], ["O", 0.1028, 0.967, 0.6384], ["Hf", 0.904, 0.8671, 0.6648], ["O", 0.2611, 0.0331, 0.5175], ["O", 0.5524, 0.8143, 0.5855], ["O", 0.3482, 0.3784, 0.666], ["O", 0.7306, 0.6779, 0.3768], ["O", 0.5009, 0.6394, 0.6774], ["O", 0.3162, 0.159, 0.7317], ["O", 0.6958, 0.1392, 0.2189], ["O", 0.9794, 0.4432, 0.6399], ["O", 0.8355, 0.2164, 0.7064], ["O", 0.6149, 0.0891, 0.7642], ["O", 0.6785, 0.7183, 0.858], ["O", 0.4236, 0.4213, 0.7645], ["Ta", 0.2499, 0.5908, 0.7824], ["O", 0.1238, 0.5816, 0.4976], ["O", 0.2819, 0.9976, 0.4073], ["Ta", 0.412, 0.7337, 0.6416], ["Ta", 0.7526, 0.3013, 0.7594], ["O", 0.811, 0.1127, 0.5515], ["O", 0.3944, 0.3129, 0.572], ["Hf", 0.0975, 0.8542, 0.382], ["Hf", 0.1958, 0.2584, 0.7258], ["Ta", 0.7452, 0.9214, 0.5637], ["O", 0.9539, 0.2571, 0.4124], ["O", 0.59, 0.2839, 0.4134], ["Ta", 0.0624, 0.3944, 0.4715], ["Hf", 0.1021, 0.5826, 0.581], ["O", 0.7818, 0.9762, 0.8025], ["O", 0.3998, 0.062, 0.622], ["O", 0.9696, 0.928, 0.357], ["O", 0.0045, 0.4426, 0.3288], ["O", 0.2092, 0.1893, 0.8115], ["O", 0.1625, 0.4035, 0.7601], ["O", 0.0927, 0.2662, 0.651], ["Ta", 0.851, 0.3624, 0.3737], ["Ta", 0.5164, 0.2334, 0.5932], ["O", 0.5406, 0.1949, 0.5205], ["Hf", 0.9935, 0.1251, 0.3609], ["Ta", 0.1776, 0.141, 0.4906], ["Hf", 0.8952, 0.2346, 0.62], ["Hf", 0.0482, 0.6664, 0.7214], ["Hf", 0.2027, 0.9131, 0.5897], ["O", 0.5887, 0.3858, 0.6518], ["O", 0.8902, 0.5222, 0.5541], ["Ta", 0.4489, 0.1284, 0.4501], ["O", 0.7554, 0.5479, 0.4701], ["O", 0.8445, 0.337, 0.8206], ["O", 0.5391, 0.0208, 0.4346], ["O", 0.9855, 0.8978, 0.8316], ["Ta", 0.3994, 0.2283, 0.8103], ["O", 0.5835, 0.7688, 0.4175], ["O", 0.7117, 0.2729, 0.6133], ["O", 0.0284, 0.053, 0.7267], ["O", 0.0831, 0.7617, 0.5353], ["O", 0.8462, 0.8349, 0.5858], ["O", 0.5812, 0.9074, 0.3034], ["H", 0.1455, 0.7905, 0.2728], ["H", 0.3362, 0.7105, 0.2411], ["H", 0.4003, 0.5441, 0.3066], ["H", 0.4458, 0.3187, 0.3293], ["H", 0.861, 0.2284, 0.8765], ["H", 0.3163, 0.056, 0.9032], ["H", 0.8337, 0.0794, 0.8694], ["H", 0.3793, 0.2152, 0.9233]]}, "definitions": "The barrier for holes is the channel's valence edge less the insulator's, and that for electrons is the insulator's conduction edge less the channel's. By our own rule, the glass's valence edge passes over one filled level for every 20 anions, which in oxides usually puts it 0.2 to 0.7 eV under the highest, and with nitrogen can put it further. Its conduction edge passes over up to as many empty levels that are spread over fewer than ten atoms.", "run_times": ["r²SCAN and HSE06 on the channel in our DFT code, 2 runs (3 to 12 atoms): 22 to 28 s each on 16 vCPUs (AMD EPYC, Intel Xeon).", "melt, quench and vibrations of the glass with PET-MAD, 6 runs (99 atoms): 2,014 to 2,420 s each on 4 vCPUs (AMD EPYC).", "r²SCAN relaxation of the glass in our DFT code, 6 runs (99 atoms): 110 to 450 s each on 16 vCPUs (AMD EPYC, Intel Xeon).", "levels of the glass in our DFT code, once with HSE06 and twice with dielectric-dependent PBE0, 6 runs (99 atoms): 310 to 580 s each on 16 vCPUs (AMD EPYC, Intel Xeon).", "melt and quench of the film with PET-MAD, 16 runs (121 atoms): 1,759 to 2,041 s each on 4 vCPUs (AMD EPYC).", "relaxation of the sheet on the film with PET-MAD and D3, 16 runs (157 atoms): 430 to 992 s each on 4 vCPUs (AMD EPYC).", "r²SCAN+rVV10 relaxation of the stack in our DFT code, 16 runs (157 atoms): 80 to 158 s each on 16 vCPUs (AMD EPYC, Intel Xeon)."]}